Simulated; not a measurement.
{"material": "amorphous SiO₂/largely crystalline HfO₂ with an oxide layer of Lu, at 3.6×10¹⁴ cations/cm²", "family": "thinner and thicker dipole layers between amorphous silica and largely crystalline hafnia", "design": {"dopant": "Lu", "codopant": null, "share": 50, "cations": 4}, "added_cations_1e14_per_cm2": {"Lu": 3.63}, "method": "Learned potentials made this structure. NEP89 quenched the two films, and PET-MAD relaxed them, and then, with every mass set to 25 u, melted the middle of the stack at 5000 K, held it at 3200 K for 4.5 ps, cooled it to 1400 K in 9 ps and then to 100 K, and relaxed it. r²SCAN at 500 eV (PAW, Γ point, dipole correction) then relaxed it for up to 12 steps, towards 0.12 eV/Å. Atoms tagged 0 stayed where the potentials put them, and those tagged 2 moved as one body. The undoped stacks' and crystalline oxides' values were calculated beforehand in the DFT code, with the same PAW files. A threshold shift is the vacuum step of a blank, which is the same stack with a layer of HfO₂, less this stack's. The blank's layer has as many cations as this one. What HSE06 adds to the blank is taken from a blank with eight. No cell was tested for whether bonds still join the silica to the hafnia.", "check_against_measurements": "At this dose the method failed its check. With La, Al and Y, mean shifts from the blank were 0.165 V off, where predicting no shift gives 0.166, though the three came out in the measured order. From the stack with no layer, which wasn't the check's zero, they were 0.05 V off. The measured values were interpolated or scaled from other doses, and the other elements and quantities are unchecked at this one. No measured shift was compared for Lu.", "limits": "There is no silicon channel, gate metal or fixed charge, and the layer was put at the interface by hand. The potentials have no explicit long-range electrostatics. PET-MAD's energies favour large dipoles more than r²SCAN's do, so it probably exaggerates differences between layers. The slab's free faces can set its gap. The melt's height is fixed by an assumed volume for each oxide, which the added thickness mostly repeats.", "note": "This is one small glass. Its step scatters from glass to glass by 0.6 to 1.2 V, depending on the layer, so only the mean of many is a prediction. A state's shares are as the DFT code divides it among the atoms, and another division would give other shares.", "zero_of_the_shifts": "The blank only adds HfO₂ to HfO₂, which should shift nothing, yet its vacuum step lies 0.21 ± 0.05 V from that of the stack with no layer, for an unknown cause. So the zero of these shifts is unsure by about that much, and those from the blank were mostly more negative than the measured ones. This layer's mean shift is negative from the blank and positive from the stack with no layer, so the calculation doesn't show which way it moves a threshold.", "threshold_shift_of_all_cells_V": {"mean": -0.047, "standard_error": 0.087, "cells": 128, "mean_from_the_stack_with_no_layer": 0.166}, "r2SCAN": {"vacuum_step_hafnia_less_silica_eV": -2.033, "slab_gap_eV": 4.18, "highest_filled_state_shares": {"Si": 0.03, "O": 0.86, "Hf": 0.01, "Lu": 0.1}, "lowest_empty_state_shares": {"Si": 0.0, "O": 0.4, "Hf": 0.6, "Lu": 0.0}, "threshold_shift_V": 0.695, "largest_force_left_eV_per_angstrom": 0.101, "dopants": {"Lu": {"effective_coordination_number": 4.84, "oxygen_bond_angstrom": 2.166, "share_of_its_oxygens_on_Si": 0.67, "share_of_its_oxygens_on_Hf": 0.5}}, "Si_O_Si_bridges": 40, "oxygens_on_one_Si": 16, "O_O_bonds": 0}, "structure_from_the_learned_potentials": {"cell_angstrom": [10.5, 10.5, 28.0], "elements": "Si O O O O Si Si O O O Si O Si O O Si Si O Si Si O O O O O O O Si O O Si O O O O O O O Si O Si Si O O Si O Si O O O O Si O O O O Si O O O Si O O Si O O Si O O Si Si Si O O O O Hf O O Hf Hf O O O O O Hf O O O O O Hf O O O Hf O O O O O O Hf O O Hf Hf Hf O O O O O Hf O O Hf Hf Hf O O Hf O O Hf O O O O Hf Hf O O Hf O Hf O Hf Hf O Hf Hf O O Lu O Lu O Lu O O O Lu", "tags": "1111101001001000110101010100110100111100100110101001001000011110010110111121112112111211121211222122111121221212211111122222212121221122221222221111111111", "positions_angstrom": [[6.144, 4.64, 10.985], [6.141, 6.168, 10.482], [1.81, 8.869, 11.93], [4.218, 0.972, 14.806], [7.366, 4.709, 12.149], [1.683, 9.349, 6.004], [9.134, 6.93, 9.657], [3.358, 4.165, 8.6], [4.925, 0.256, 5.762], [0.681, 9.245, 14.333], [9.61, 0.079, 6.189], [5.833, 0.377, 8.229], [3.824, 2.839, 11.611], [0.012, 7.313, 8.881], [5.95, 8.423, 5.432], [5.747, 9.278, 8.498], [7.87, 2.322, 10.063], [9.714, 4.778, 13.061], [7.364, 8.308, 6.276], [5.513, 4.926, 15.303], [2.105, 6.207, 7.848], [8.448, 2.272, 16.494], [8.967, 1.576, 6.01], [6.816, 1.339, 14.537], [4.511, 8.769, 7.553], [5.547, 8.712, 10.015], [7.072, 8.589, 7.86], [4.584, 9.181, 5.959], [9.092, 3.131, 10.876], [1.103, 0.749, 12.637], [1.116, 0.447, 8.309], [2.517, 3.284, 12.42], [8.209, 4.13, 6.701], [3.106, 8.949, 5.281], [9.389, 0.817, 14.39], [1.756, 5.301, 10.461], [7.602, 0.931, 10.766], [4.891, 1.935, 12.479], [8.014, 2.541, 6.933], [8.266, 6.064, 8.601], [10.448, 0.006, 13.545], [0.682, 6.831, 7.476], [0.907, 7.991, 6.398], [9.835, 9.821, 12.118], [4.877, 7.221, 10.512], [1.533, 2.036, 8.294], [5.411, 0.962, 13.682], [8.243, 2.182, 8.504], [9.46, 5.814, 10.815], [2.145, 10.183, 7.316], [6.48, 2.259, 6.525], [0.893, 10.119, 11.425], [10.131, 0.107, 7.746], [10.202, 5.732, 6.82], [1.447, 3.111, 15.512], [7.892, 6.78, 6.107], [8.597, 5.654, 7.051], [3.987, 2.076, 7.334], [8.492, 9.428, 5.869], [8.476, 8.224, 10.248], [8.953, 4.534, 11.648], [3.839, 6.61, 9.48], [6.661, 3.447, 10.035], [5.31, 1.259, 6.966], [0.48, 10.253, 5.31], [3.506, 2.156, 10.111], [3.064, 2.584, 8.532], [1.085, 10.46, 9.889], [4.666, 4.261, 11.453], [2.675, 5.5, 9.167], [1.958, 8.386, 13.488], [8.139, 1.095, 15.424], [7.337, 2.444, 18.788], [8.25, 10.358, 16.537], [1.923, 9.252, 20.905], [1.529, 6.851, 13.732], [3.748, 9.432, 16.381], [2.503, 0.557, 16.742], [8.922, 9.252, 20.904], [1.829, 6.702, 18.489], [0.626, 3.888, 17.121], [3.673, 8.926, 22.718], [2.422, 2.982, 17.86], [2.33, 8.177, 17.126], [1.457, 5.701, 16.772], [1.919, 1.28, 20.704], [7.907, 6.025, 13.959], [7.11, 5.17, 19.033], [3.252, 8.769, 14.384], [5.422, 4.001, 20.904], [5.213, 2.827, 17.284], [8.923, 4.004, 20.907], [5.444, 6.514, 18.579], [5.641, 8.706, 15.628], [3.672, 1.233, 22.658], [0.171, 6.485, 22.668], [3.674, 10.365, 21.187], [9.077, 4.747, 17.265], [7.173, 6.484, 22.663], [1.924, 4.004, 20.902], [10.38, 7.573, 17.92], [7.136, 10.421, 19.004], [3.653, 0.453, 19.14], [5.484, 1.378, 18.626], [0.175, 3.674, 22.717], [7.401, 7.537, 18.17], [5.422, 7.78, 22.294], [0.171, 10.367, 21.188], [7.189, 3.849, 17.319], [7.171, 3.674, 22.719], [0.107, 0.01, 19.035], [0.172, 8.928, 22.717], [8.92, 1.28, 20.707], [5.313, 0.152, 17.121], [3.314, 2.495, 15.971], [5.64, 5.447, 16.869], [10.476, 2.376, 18.313], [8.898, 1.129, 18.465], [9.007, 6.31, 18.561], [8.922, 7.78, 22.294], [8.924, 6.532, 20.71], [3.674, 6.484, 22.666], [5.422, 2.529, 22.293], [5.42, 1.279, 20.707], [0.172, 1.234, 22.66], [1.793, 1.165, 18.563], [7.17, 8.925, 22.718], [3.605, 5.758, 18.982], [5.42, 6.527, 20.71], [0.332, 5.291, 19.099], [8.922, 2.529, 22.293], [1.921, 7.781, 22.297], [5.797, 6.128, 14.272], [4.851, 8.285, 17.997], [0.173, 5.119, 21.194], [5.423, 9.251, 20.902], [3.673, 5.118, 21.192], [7.173, 1.233, 22.664], [6.696, 9.159, 17.251], [7.173, 5.116, 21.192], [1.921, 6.532, 20.713], [1.922, 2.529, 22.29], [7.174, 10.367, 21.19], [3.672, 3.675, 22.717], [5.863, 10.086, 12.942], [7.625, 9.491, 11.579], [7.456, 7.701, 13.02], [0.452, 7.407, 15.815], [4.211, 4.055, 15.046], [5.343, 8.122, 13.606], [4.272, 7.443, 11.954], [9.04, 6.811, 15.285], [7.031, 4.268, 15.22], [1.422, 5.017, 12.462]]}, "structure_after_r2SCAN": {"cell_angstrom": [10.5, 10.5, 28.0], "elements": "Si O O O O Si Si O O O Si O Si O O Si Si O Si Si O O O O O O O Si O O Si O O O O O O O Si O Si Si O O Si O Si O O O O Si O O O O Si O O O Si O O Si O O Si O O Si Si Si O O O O Hf O O Hf Hf O O O O O Hf O O O O O Hf O O O Hf O O O O O O Hf O O Hf Hf Hf O O O O O Hf O O Hf Hf Hf O O Hf O O Hf O O O O Hf Hf O O Hf O Hf O Hf Hf O Hf Hf O O Lu O Lu O Lu O O O Lu", "tags": "1111101001001000110101010100110100111100100110101001001000011110010110111121112112111211121211222122111121221212211111122222212121221122221222221111111111", "positions_angstrom": [[6.171, 4.662, 10.952], [6.156, 6.192, 10.461], [1.868, 8.807, 11.858], [4.279, 0.964, 14.644], [7.402, 4.721, 12.106], [1.683, 9.349, 6.004], [9.124, 6.958, 9.636], [3.358, 4.165, 8.6], [4.925, 0.256, 5.762], [0.756, 9.2, 14.263], [9.61, 0.079, 6.189], [5.833, 0.377, 8.229], [3.898, 2.826, 11.548], [0.012, 7.313, 8.881], [5.95, 8.423, 5.432], [5.747, 9.278, 8.498], [7.91, 2.362, 10.058], [9.753, 4.775, 13.03], [7.364, 8.308, 6.276], [5.552, 4.849, 15.124], [2.105, 6.207, 7.848], [8.478, 2.189, 16.356], [8.967, 1.576, 6.01], [6.898, 1.269, 14.371], [4.511, 8.769, 7.553], [5.53, 8.713, 10.011], [7.072, 8.589, 7.86], [4.584, 9.181, 5.959], [9.153, 3.192, 10.811], [1.223, 0.701, 12.592], [1.116, 0.447, 8.309], [2.597, 3.197, 12.396], [8.209, 4.13, 6.701], [3.106, 8.949, 5.281], [9.489, 0.794, 14.307], [1.762, 5.27, 10.462], [7.678, 0.991, 10.808], [5.024, 1.948, 12.352], [8.014, 2.541, 6.933], [8.266, 6.064, 8.601], [10.552, -0.021, 13.482], [0.682, 6.831, 7.476], [0.907, 7.991, 6.398], [9.919, 9.806, 12.065], [4.872, 7.219, 10.482], [1.533, 2.036, 8.294], [5.474, 0.942, 13.54], [8.243, 2.182, 8.504], [9.45, 5.899, 10.838], [2.145, 10.183, 7.316], [6.48, 2.259, 6.525], [0.975, 10.08, 11.384], [10.131, 0.107, 7.746], [10.202, 5.732, 6.82], [1.453, 3.061, 15.318], [7.892, 6.78, 6.107], [8.597, 5.654, 7.051], [3.987, 2.076, 7.334], [8.492, 9.428, 5.869], [8.471, 8.274, 10.18], [8.992, 4.571, 11.607], [3.842, 6.605, 9.454], [6.691, 3.469, 10.01], [5.31, 1.259, 6.966], [0.48, 10.253, 5.31], [3.548, 2.133, 10.077], [3.064, 2.584, 8.532], [1.142, 10.435, 9.863], [4.688, 4.278, 11.408], [2.675, 5.5, 9.167], [2.03, 8.329, 13.407], [8.19, 1.02, 15.282], [7.34, 2.336, 18.613], [8.272, 10.262, 16.366], [1.927, 9.13, 20.715], [1.567, 6.814, 13.702], [3.783, 9.337, 16.294], [2.528, 0.482, 16.552], [8.926, 9.13, 20.714], [1.855, 6.587, 18.334], [0.629, 3.8, 16.943], [3.678, 8.804, 22.528], [2.42, 2.895, 17.678], [2.349, 8.096, 17.014], [1.457, 5.625, 16.604], [1.923, 1.157, 20.514], [7.965, 6.021, 13.889], [7.115, 5.058, 18.855], [3.314, 8.732, 14.295], [5.426, 3.878, 20.714], [5.207, 2.733, 17.115], [8.927, 3.882, 20.717], [5.455, 6.408, 18.4], [5.665, 8.595, 15.526], [3.676, 1.111, 22.468], [0.176, 6.363, 22.479], [3.678, 10.243, 20.997], [9.085, 4.642, 17.098], [7.177, 6.362, 22.473], [1.928, 3.882, 20.712], [10.416, 7.488, 17.833], [7.154, 10.315, 18.835], [3.657, 0.323, 18.939], [5.493, 1.283, 18.444], [0.179, 3.552, 22.527], [7.415, 7.429, 18.033], [5.426, 7.658, 22.104], [0.176, 10.245, 20.998], [7.197, 3.748, 17.157], [7.175, 3.552, 22.529], [0.117, -0.092, 18.846], [0.176, 8.806, 22.527], [8.924, 1.158, 20.517], [5.363, 0.066, 16.945], [3.329, 2.437, 15.782], [5.653, 5.355, 16.696], [10.491, 2.271, 18.129], [8.916, 1.035, 18.292], [9.022, 6.207, 18.374], [8.926, 7.658, 22.105], [8.928, 6.409, 20.52], [3.678, 6.362, 22.476], [5.426, 2.406, 22.103], [5.424, 1.157, 20.518], [0.176, 1.112, 22.47], [1.799, 1.073, 18.367], [7.175, 8.803, 22.528], [3.624, 5.628, 18.809], [5.424, 6.405, 20.52], [0.346, 5.167, 18.917], [8.927, 2.407, 22.103], [1.926, 7.659, 22.108], [5.848, 6.075, 14.131], [4.886, 8.202, 17.879], [0.177, 4.997, 21.005], [5.428, 9.128, 20.712], [3.678, 4.996, 21.003], [7.177, 1.111, 22.475], [6.738, 9.059, 17.114], [7.177, 4.994, 21.002], [1.925, 6.409, 20.523], [1.927, 2.407, 22.1], [7.178, 10.245, 21.001], [3.676, 3.553, 22.528], [5.869, 10.047, 12.816], [7.692, 9.526, 11.55], [7.538, 7.717, 12.984], [0.488, 7.388, 15.721], [4.232, 4.005, 14.866], [5.399, 8.088, 13.509], [4.24, 7.391, 11.925], [9.05, 6.787, 15.28], [7.062, 4.181, 15.066], [1.505, 4.942, 12.471]]}, "run_times": ["melt and quench of 2 cells with the learned potential PET-MAD, 64 runs (154 atoms): 1,735 to 4,875 s each on 4 vCPUs (AMD EPYC, Intel Xeon).", "r²SCAN relaxation, 128 runs (154 atoms): 93 to 988 s each on 16 vCPUs (AMD EPYC, Intel Xeon).", "HSE06 single point, 4 runs (154 atoms): 385 to 633 s each on 16 vCPUs (AMD EPYC, Intel Xeon)."]}